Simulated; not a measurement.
{"material": "amorphous SiO₂/largely crystalline HfO₂ with an oxide layer of 50% U and 50% Zr", "family": "dipole layers between amorphous silica and largely crystalline hafnia", "design": {"dopant": "U", "codopant": "Zr", "share": 50}, "added_cations_1e14_per_cm2": {"U": 3.63, "Zr": 3.63}, "method": "Learned potentials made this structure. NEP89 quenched the two films, and PET-MAD relaxed them, and then, with every mass set to 25 u, melted the middle of the stack at 5000 K, held it at 3200 K for 4.5 ps, cooled it to 1400 K in 9 ps and then to 100 K, and relaxed it. r²SCAN at 500 eV (PAW, Γ point, dipole correction) then relaxed it for up to 12 steps, towards 0.12 eV/Å. Atoms tagged 0 stayed where the potentials put them, and those tagged 2 moved as one body. The undoped stacks' and crystalline oxides' values were calculated beforehand in the DFT code, with the same PAW files. A threshold shift is the vacuum step of a blank, which is the same stack with a layer of HfO₂, less this stack's.", "check_against_measurements": "This method missed its check: for six elements, differences between mean shifts were 0.32 V off, where 0.25 was allowed and predicting no change gives 0.44. That supports a large change's direction, and not its size. The other quantities are unchecked. No measured shift was compared for U. No measured shift was compared for Zr.", "limits": "There is no silicon channel, gate metal or fixed charge, and the layer was put at the interface by hand. The potentials have no explicit long-range electrostatics. PET-MAD's energies favour large dipoles more than r²SCAN's do, so it probably exaggerates differences between layers. The slab's free faces can set its gap. The melt's height is fixed by an assumed volume for each oxide, which the added thickness mostly repeats.", "note": "This is one small glass. Its step scatters from glass to glass by 0.6 to 1.2 V, depending on the layer, so only the mean of many is a prediction. A state's shares are as the DFT code divides it among the atoms, and another division would give other shares.", "zero_of_the_shifts": "The blank only adds HfO₂ to HfO₂, which should shift nothing, yet its vacuum step lies 0.26 ± 0.05 V from that of the stack with no layer, for an unknown cause. So the zero of these shifts is unsure by about that much, and those from the blank were mostly more negative than the measured ones. This layer's mean shift is negative from the blank and positive from the stack with no layer, so the calculation doesn't show which way it moves a threshold.", "threshold_shift_of_all_cells_V": {"mean": -0.184, "standard_error": 0.067, "cells": 123, "mean_from_the_stack_with_no_layer": 0.084}, "left_out_of_the_mean_because": "the gap was under 0.2 eV", "r2SCAN": {"vacuum_step_hafnia_less_silica_eV": -2.432, "slab_gap_eV": 0.033, "highest_filled_state_shares": {"O": 0.94, "Si": 0.05, "Hf": 0.0, "Zr": 0.0, "U": 0.0}, "lowest_empty_state_shares": {"O": 0.1, "Si": 0.0, "Hf": 0.0, "Zr": 0.0, "U": 0.9}, "threshold_shift_V": 1.885, "largest_force_left_eV_per_angstrom": 0.049, "dopants": {"U": {"effective_coordination_number": 4.59, "oxygen_bond_angstrom": 2.036, "share_of_its_oxygens_on_Si": 0.32, "share_of_its_oxygens_on_Hf": 0.37}, "Zr": {"effective_coordination_number": 5.28, "oxygen_bond_angstrom": 2.1, "share_of_its_oxygens_on_Si": 0.27, "share_of_its_oxygens_on_Hf": 0.5}}, "Si_O_Si_bridges": 40, "oxygens_on_one_Si": 16, "O_O_bonds": 0}, "structure_from_the_learned_potentials": {"cell_angstrom": [10.5, 10.5, 30.0], "elements": "O O Si Si O O O O O Si O O O Si Si Si O O Si O Si O O Si O Si O Si O O O O O O O Si Si O Si O Si Si Si O O O Si Si O Si O O O O Si O O Si O O O O O O Si O O O O O Si O Hf O O O O Hf Hf Hf O O O O O Hf O Hf O Hf O O O O Hf Hf O O Hf O O O Hf Hf Hf O O O O Hf O O Hf O O Hf Hf O O O O O O O O Hf O Hf O O O O Hf O O O Hf Hf O Hf O O Hf O O O Zr O O O O O U O O O O O O O O U O U Zr O O U Zr O Zr O", "tags": "0101110001010011111010110011101101100000001000010100000110111011010100112212122211112121211122221212111212221122211211221221111211121221222112121111111111111111111111111111", "positions_angstrom": [[4.548, 9.423, 6.298], [9.086, 3.569, 9.63], [1.286, 8.733, 8.908], [1.293, 0.954, 9.923], [4.573, 9.17, 12.337], [4.88, 1.141, 12.202], [8.358, 1.677, 8.469], [8.595, 7.397, 7.762], [8.01, 4.345, 7.574], [5.124, 6.392, 10.156], [7.079, 8.586, 5.809], [1.611, 5.371, 12.35], [4.397, 6.359, 8.685], [4.321, 5.8, 7.189], [6.015, 8.503, 12.07], [3.926, 0.038, 12.945], [8.886, 6.252, 10.064], [6.351, 5.279, 10.32], [4.891, 4.196, 14.016], [0.946, 1.65, 8.451], [9.687, 6.475, 8.628], [2.76, 8.645, 8.22], [6.35, 0.994, 9.913], [1.129, 2.082, 15.374], [8.089, 6.135, 5.583], [7.242, 4.876, 6.229], [8.022, 0.746, 14.095], [3.551, 2.676, 9.821], [6.247, 7.411, 13.303], [6.336, 0.711, 5.327], [2.288, 0.144, 12.758], [3.931, 6.125, 11.212], [6.229, 2.314, 7.366], [5.878, 7.769, 10.626], [5.355, 2.715, 14.594], [0.662, 1.818, 6.84], [0.393, 9.435, 6.233], [3.767, 2.085, 8.3], [6.037, 2.273, 5.768], [2.039, 2.406, 6.264], [8.977, 3.139, 8.038], [6.831, 1.205, 8.367], [0.763, 0.76, 12.683], [0.237, 0.528, 5.934], [6.647, 10.227, 7.746], [4.456, 2.57, 5.628], [3.451, 2.866, 6.883], [8.5, 9.886, 13.319], [1.895, 8.942, 5.791], [2.976, 4.884, 11.666], [9.952, 2.892, 6.755], [6.951, 3.549, 5.257], [3.434, 4.455, 7.165], [9.718, 8.455, 5.64], [8.378, 7.651, 6.175], [4.999, 3.003, 10.438], [2.702, 3.981, 10.306], [3.227, 8.516, 6.646], [8.392, 8.872, 14.624], [10.253, 5.156, 7.968], [0.951, 0.551, 15.921], [3.613, 6.975, 6.318], [4.289, 5.131, 15.158], [8.988, 3.943, 14.213], [6.135, 9.835, 6.248], [7.128, 2.587, 12.006], [0.512, 7.299, 9.084], [7.389, 9.434, 12.189], [0.296, 9.447, 7.846], [5.799, 5.492, 6.623], [5.892, 1.88, 11.194], [1.314, 9.82, 10.081], [1.306, 0.118, 23.213], [5.141, 8.872, 22.734], [8.886, 7.156, 20.079], [10.438, 0.122, 24.686], [7.091, 2.166, 19.15], [9.143, 1.868, 24.314], [1.305, 7.118, 23.212], [9.143, 8.866, 24.316], [3.513, 10.392, 17.297], [6.006, 8.46, 18.716], [6.29, 5.393, 18.872], [9.44, 0.354, 17.63], [5.186, 7.121, 24.692], [2.944, 6.228, 16.113], [7.998, 0.118, 24.742], [5.135, 5.275, 20.568], [2.418, 1.868, 22.93], [4.658, 8.76, 16.885], [1.076, 1.937, 18.972], [7.015, 4.52, 16.12], [10.438, 7.121, 24.687], [7.998, 3.619, 24.741], [3.89, 8.867, 24.317], [6.554, 7.118, 23.218], [6.348, 3.734, 21.169], [10.391, 5.374, 22.729], [0.268, 5.088, 16.986], [7.666, 1.868, 22.93], [9.12, 6.203, 15.674], [1.051, 0.115, 21.164], [4.32, 1.36, 16.036], [1.306, 3.618, 23.213], [10.284, 9.091, 20.636], [7.997, 7.117, 24.743], [5.186, 0.12, 24.691], [7.667, 5.369, 22.929], [4.26, 0.122, 14.505], [5.632, 2.006, 20.536], [7.668, 8.868, 22.93], [5.186, 3.62, 24.692], [3.89, 5.368, 24.318], [6.057, 7.024, 21.07], [3.681, 7.926, 15.431], [3.891, 1.867, 24.319], [2.111, 7.183, 19.154], [3.252, 5.536, 20.029], [10.391, 8.872, 22.73], [5.14, 5.373, 22.735], [4.084, 3.039, 19.95], [10.438, 3.62, 24.685], [2.745, 3.619, 24.741], [10.057, 10.135, 12.895], [0.732, 5.259, 19.144], [10.264, 1.847, 20.647], [6.132, 10.234, 16.497], [6.555, 0.117, 23.219], [5.986, 0.096, 21.016], [3.388, 8.496, 20.112], [2.338, 4.494, 17.467], [2.746, 0.118, 24.741], [2.28, 3.761, 19.322], [10.391, 1.873, 22.728], [2.419, 8.868, 22.926], [7.744, 1.999, 16.193], [9.142, 5.368, 24.315], [6.554, 3.619, 23.218], [5.139, 1.874, 22.734], [0.847, 0.241, 17.836], [9.12, 0.19, 20.481], [2.745, 7.118, 24.74], [5.198, 8.782, 20.543], [2.418, 5.368, 22.928], [2.712, 2.368, 15.561], [9.808, 4.134, 11.85], [10.488, 5.175, 13.528], [8.493, 8.477, 17.511], [6.42, 4.714, 13.563], [1.231, 6.886, 17.288], [0.936, 7.168, 21.016], [3.734, 7.142, 17.845], [8.163, 4.657, 11.07], [3.855, 4.048, 12.779], [0.677, 1.98, 13.786], [2.786, 1.38, 10.382], [8.859, 6.34, 12.978], [6.491, 7.223, 16.327], [9.163, 3.552, 20.523], [8.841, 5.186, 18.055], [0.877, 8.998, 18.926], [7.57, 6.602, 14.591], [0.409, 1.397, 11.216], [7.078, 3.436, 17.641], [7.458, 2.789, 14.211], [5.246, 2.64, 17.362], [0.252, 3.167, 16.223], [7.592, 7.014, 18.266], [8.062, 10.408, 16.212], [1.201, 3.558, 21.103], [9.923, 5.377, 20.615], [1.197, 5.519, 15.141]]}, "structure_after_r2SCAN": {"cell_angstrom": [10.5, 10.5, 30.0], "elements": "O O Si Si O O O O O Si O O O Si Si Si O O Si O Si O O Si O Si O Si O O O O O O O Si Si O Si O Si Si Si O O O Si Si O Si O O O O Si O O Si O O O O O O Si O O O O O Si O Hf O O O O Hf Hf Hf O O O O O Hf O Hf O Hf O O O O Hf Hf O O Hf O O O Hf Hf Hf O O O O Hf O O Hf O O Hf Hf O O O O O O O O Hf O Hf O O O O Hf O O O Hf Hf O Hf O O Hf O O O Zr O O O O O U O O O O O O O O U O U Zr O O U Zr O Zr O", "tags": "0101110001010011111010110011101101100000001000010100000110111011010100112212122211112121211122221212111212221122211211221221111211121221222112121111111111111111111111111111", "positions_angstrom": [[4.548, 9.423, 6.298], [8.898, 3.573, 9.66], [1.286, 8.733, 8.908], [1.257, 0.95, 9.913], [4.406, 9.172, 12.294], [4.783, 1.127, 12.186], [8.358, 1.677, 8.469], [8.595, 7.397, 7.762], [8.01, 4.345, 7.574], [5.091, 6.425, 10.147], [7.079, 8.586, 5.809], [1.526, 5.476, 12.204], [4.397, 6.359, 8.685], [4.321, 5.8, 7.189], [5.876, 8.56, 12.041], [3.771, 0.05, 12.896], [8.855, 6.188, 10.049], [6.3, 5.31, 10.309], [4.682, 4.204, 13.974], [0.946, 1.65, 8.451], [9.691, 6.457, 8.623], [2.76, 8.645, 8.22], [6.33, 1.036, 9.918], [0.866, 2.106, 15.287], [8.089, 6.135, 5.583], [7.242, 4.876, 6.229], [7.864, 0.793, 14.16], [3.501, 2.706, 9.798], [6.127, 7.446, 13.247], [6.336, 0.711, 5.327], [2.129, 0.183, 12.738], [3.911, 6.15, 11.216], [6.229, 2.314, 7.366], [5.812, 7.824, 10.597], [5.157, 2.722, 14.548], [0.662, 1.818, 6.84], [0.393, 9.435, 6.233], [3.767, 2.085, 8.3], [6.037, 2.273, 5.768], [2.039, 2.406, 6.264], [8.977, 3.139, 8.038], [6.831, 1.205, 8.367], [0.596, 0.789, 12.636], [0.237, 0.528, 5.934], [6.647, 10.227, 7.746], [4.456, 2.57, 5.628], [3.451, 2.866, 6.883], [8.327, 9.946, 13.349], [1.895, 8.942, 5.791], [2.902, 4.928, 11.572], [9.952, 2.892, 6.755], [6.951, 3.549, 5.257], [3.434, 4.455, 7.165], [9.718, 8.455, 5.64], [8.378, 7.651, 6.175], [4.933, 3.023, 10.463], [2.659, 4.043, 10.209], [3.227, 8.516, 6.646], [8.193, 8.897, 14.624], [10.25, 5.105, 8.028], [0.639, 0.572, 15.776], [3.613, 6.975, 6.318], [4.055, 5.104, 15.122], [8.733, 4.143, 14.122], [6.135, 9.835, 6.248], [7.015, 2.605, 12.061], [0.512, 7.299, 9.084], [7.209, 9.532, 12.21], [0.296, 9.447, 7.846], [5.799, 5.492, 6.623], [5.812, 1.882, 11.201], [1.329, 9.821, 10.081], [0.779, 0.042, 22.999], [4.614, 8.796, 22.52], [8.462, 7.149, 19.964], [9.91, 0.046, 24.472], [6.675, 1.984, 19.03], [8.616, 1.791, 24.099], [0.778, 7.042, 22.998], [8.616, 8.79, 24.102], [3.107, 10.417, 17.194], [5.614, 8.428, 18.554], [5.916, 5.316, 18.693], [9.262, 0.325, 17.562], [4.659, 7.045, 24.478], [2.694, 6.218, 16.026], [7.47, 0.041, 24.527], [4.696, 5.192, 20.37], [1.891, 1.792, 22.715], [4.317, 8.811, 16.752], [0.789, 1.866, 18.816], [6.866, 4.442, 16.09], [9.911, 7.044, 24.472], [7.47, 3.542, 24.526], [3.363, 8.79, 24.103], [6.027, 7.042, 23.004], [5.903, 3.647, 20.956], [9.863, 5.298, 22.515], [-0.056, 5.124, 16.847], [7.139, 1.792, 22.716], [8.879, 6.292, 15.737], [0.582, 0.048, 20.942], [4.093, 1.409, 15.954], [0.778, 3.542, 22.998], [9.799, 8.971, 20.401], [7.47, 7.041, 24.529], [4.659, 0.044, 24.476], [7.139, 5.293, 22.715], [4.075, 0.115, 14.471], [5.158, 1.921, 20.356], [7.141, 8.791, 22.716], [4.659, 3.544, 24.478], [3.363, 5.291, 24.104], [5.601, 6.943, 20.86], [3.415, 7.914, 15.297], [3.364, 1.79, 24.105], [1.733, 7.168, 19.02], [2.826, 5.507, 19.887], [9.864, 8.796, 22.515], [4.613, 5.296, 22.521], [3.644, 3.006, 19.79], [9.91, 3.543, 24.47], [2.218, 3.543, 24.526], [9.877, 10.189, 12.893], [0.364, 5.23, 18.943], [9.818, 1.7, 20.402], [5.826, 10.288, 16.483], [6.028, 0.041, 23.004], [5.526, 0.022, 20.837], [2.95, 8.54, 19.945], [2.033, 4.496, 17.343], [2.218, 0.041, 24.527], [1.861, 3.721, 19.157], [9.863, 1.797, 22.513], [1.892, 8.792, 22.712], [7.512, 2.005, 16.238], [8.615, 5.292, 24.1], [6.027, 3.542, 23.004], [4.612, 1.797, 22.52], [0.723, 0.172, 17.688], [8.651, 0.086, 20.299], [2.218, 7.042, 24.525], [4.762, 8.721, 20.367], [1.891, 5.292, 22.714], [2.455, 2.359, 15.507], [9.743, 4.101, 11.81], [10.428, 5.234, 13.355], [8.137, 8.508, 17.525], [6.201, 4.753, 13.556], [0.932, 6.889, 17.126], [0.507, 7.108, 20.818], [3.415, 7.17, 17.726], [8.071, 4.657, 11.088], [3.664, 4.042, 12.727], [0.481, 2.062, 13.682], [2.714, 1.449, 10.412], [8.765, 6.416, 12.921], [6.26, 7.184, 16.183], [8.709, 3.416, 20.121], [8.514, 5.204, 18.071], [0.499, 8.926, 18.755], [7.41, 6.56, 14.516], [0.284, 1.374, 11.146], [6.834, 3.396, 17.664], [7.286, 2.858, 14.258], [4.969, 2.731, 17.294], [-0.031, 3.202, 16.097], [7.211, 6.997, 18.162], [7.815, 10.392, 16.241], [0.658, 3.554, 20.89], [9.487, 5.224, 20.352], [0.968, 5.516, 15.026]]}, "run_times": ["melt and quench of 2 cells with the learned potential PET-MAD, 64 runs (172 atoms): 4,223 to 6,069 s each on 4 vCPUs (AMD EPYC).", "r²SCAN relaxation, 127 runs (172 atoms): 439 to 5,403 s each on 16 vCPUs (AMD EPYC, Intel Xeon).", "HSE06 single point, 4 runs (172 atoms): 706 to 1,193 s each on 16 vCPUs (AMD EPYC, Intel Xeon)."]}